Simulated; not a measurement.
{"formula": "Ga2AsP", "space_group": "R3m", "property": "surface energy and band edges", "of": {"face": "(0 1 -1 2)", "terminations": ["2 Ga, with AsP at 0.80 Å beneath it as cut", "AsP, with 2 Ga at 0.80 Å beneath it as cut"]}, "method": {"name": "r²SCAN on a slab", "program": "dft"}, "notes": ["The cut breaks 3.7 Ga–As (2.42 Å) and 3.7 Ga–P (2.39 Å) bonds per nm², for the two new faces together.", "The slab's two sides differ, so its energy and stress are their means, and any pair of numbers is in the order of the terminations.", "The slab is bare and stoichiometric. A learned potential (PET-OMat) chose its cut.", "The remaining notes are on the crystal's structure and ground state.", "The gap in r²SCAN is typically 20 to 30% too narrow, by our tests."], "caution": "Some of these results are doubtful; see the notes after them.", "structure": {"cell": {"a": 3.93, "c": 19.261}, "sites": [["Ga", "3a", 0, 0, 0], ["Ga", "3a", 0, 0, 0.4952], ["As", "3a", 0, 0, 0.6224], ["P", "3a", 0, 0, 0.1226]], "relaxed_in": "r²SCAN", "starting_structure": "a calculated one from the Materials Project", "slab": {"atoms": 56, "thickness_A": 22.5, "surface_cell": {"a": 6.81, "b": 7.86, "gamma": 90.0}}}, "values": {"mean_surface_energy_J_per_m2": null, "ionisation_energy_eV": null, "electron_affinity_eV": null}, "ground_state": {"method": "r²SCAN", "program": "dft", "energy_above_hull_meV_per_atom": 10, "magnetic_order": "none"}, "notes_on_the_results": {"notes": ["As cut, the slab has an electric field inside, from a polar cut or from charge that passes between its sides, and it wasn't relaxed. Another termination of this face needn't have one. Such a field tilts a slab's levels, and makes its energy depend on its thickness. So its figures are unreliable, and none is given as a value.", "The remaining notes are on the crystal's structure and ground state.", "Another structure of this formula, one from Alexandria in space group I-42d, lies 6 meV per atom below the crystal."], "on_the_method": {"known_error": "None applies, since it gives no value."}}, "run_times": {"this_property": ["The learned potential PET-OMat, first guess at the structure, which DFT may not use (4 atoms): 6 s on 4 vCPUs (Intel Xeon).", "The learned potential PET-OMat, screening and relaxations of candidate slabs, 4 runs (at most 128 atoms): from 30 s (1 face) to 2.4 min (12 faces) on 16 vCPUs (AMD EPYC), summing to 4.8 min.", "r²SCAN relaxation in a fixed cell, 4 runs (cell with vacuum): from 22 s (28 atoms, 10 k-points, 4 steps) to 38 s (40 atoms, 10 k-points, 5 steps) on 16 vCPUs (AMD EPYC), summing to 2.0 min.", "r²SCAN single point, 9 runs: from 10 s (4 atoms, 180 k-points) to 70 s (28 atoms, 12 k-points, cell with vacuum) on 4 vCPUs, summing to 4.9 min.", "r²SCAN single point, 12 runs: from 24 s (32 atoms, 18 k-points, cell with vacuum) to 2.9 min (32 atoms, 98 k-points, cell with vacuum) on 16 vCPUs (AMD EPYC), summing to 13 min.", "r²SCAN single point with band energies, 2 runs (40 atoms, cell with vacuum): 62 s (12 k-points, bands at 21 k-points) and 63 s (9 k-points, bands at 20 k-points) on 16 vCPUs (AMD EPYC).", "r²SCAN single point with band energies, 2 runs (4 atoms, bands at 1 k-point): 6 s (108 k-points) and 7 s (196 k-points) on 4 vCPUs (AMD EPYC).", "HSE06 single point with band energies (4 atoms, 196 k-points, bands at 1 k-point): 13 s on 16 vCPUs (AMD EPYC).", "HSE06 single point, 2 runs (28 atoms, cell with vacuum): 5.3 min (4 k-points) and 6.3 min (8 k-points) on 16 vCPUs (AMD EPYC).", "Together these used 9.3 vCPU-hours.", "These runs were for 6 cuts of its faces together."]}}